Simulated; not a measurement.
{"formula": "La4Pt2In", "space_group": "Pbam", "property": "electric field gradients and quadrupole couplings", "method": {"name": "r²SCAN", "program": "dft", "known_error": "These runs use the DFT code's usual PAW data, as the ground state did."}, "notes": ["The gradients are for atoms at rest. Vzz is the tensor's principal value of largest size. A coupling is the size of eQVzz/h, for the isotope's tabulated quadrupole moment Q (Stone, IAEA, INDC(NDS)-0833, 2021). A site's number counts its element's sites in the structure's order.", "Spin–orbit coupling is left out, which can move the gradients at and beside Pt and In. In our tests it moved some heavy elements' by next to nothing, and Bi's in Bi₂Se₃ by over half.", "We haven't compared a gradient at Pt with measurement, so the known error doesn't cover it.", "The gradients are those of the magnetic state, whose order, uneven filling of the orbitals or slight distortion can give a site a gradient or an asymmetry that the structure's symmetry forbids. Where it makes a site's atoms differ, the largest is given. An NQR line leaves out the hyperfine field of that order, which would split it."], "caution": "Some of these results are doubtful; see the notes after them.", "values": {"sites": {"La1": {"Vzz_1e21_V_per_m2": 5.98, "asymmetry": 0.76, "isotope": "139La", "quadrupole_coupling_size_MHz": 29.8, "highest_NQR_line_MHz": 5.99}, "La2": {"Vzz_1e21_V_per_m2": 11.7, "asymmetry": 0.32, "isotope": "139La", "quadrupole_coupling_size_MHz": 58.1, "highest_NQR_line_MHz": 12.3}, "Pt": {"Vzz_1e21_V_per_m2": -27.3, "asymmetry": 0.44, "Vzz_axis": "along c"}, "In": {"Vzz_1e21_V_per_m2": -9.63, "asymmetry": 0.34, "isotope": "115In", "quadrupole_coupling_size_MHz": 180, "highest_NQR_line_MHz": 29.7}}}, "structure": {"cell": {"a": 7.518, "b": 10.917, "c": 4.965}, "sites": [["La", "4g", 0.2406, 0.4276, 0], ["La", "4h", 0.1205, 0.6895, 0.5], ["Pt", "4g", 0.1058, 0.1785, 0], ["In", "2b", 0, 0, 0.5]], "relaxed_in": "r²SCAN", "starting_structure": "a calculated one from the Alexandria database"}, "ground_state": {"method": "r²SCAN", "program": "dft", "energy_above_hull_meV_per_atom": 100, "magnetic_order": "ferromagnetic"}, "notes_on_the_results": {"notes": ["The gradient at Pt is what is left of large parts that cancel.", "At La1, La2 and In, a coarser mesh of k-points may change the gradient by up to a quarter, or by 0.04 × 10²¹ V/m² where it is small.", "The remaining notes are on the crystal's structure and ground state.", "DFT often gives a metal weak moments that the real one lacks, so this one's may not be real."]}, "run_times": {"this_property": ["r²SCAN single point with electric field gradients (14 atoms, 432 k-points, spin-polarised): 2.6 min on 16 vCPUs (Intel Xeon).", "r²SCAN single point with electric field gradients on a coarser k-mesh as a check (14 atoms, 240 k-points, spin-polarised): 3.6 min on 16 vCPUs (Intel Xeon).", "Together these used 99 vCPU-minutes."]}}